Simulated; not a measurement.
{"formula": "Cu5MoCl12", "space_group": "C2/m", "property": "magnetic ground state among collinear orders", "method": {"name": "r²SCAN+U+rVV10 (U = 3 eV on Cu and 2.7 eV on Mo)", "program": "dft", "known_error": "It can choose the wrong order, or give one to a crystal that really has none, and on three antiferromagnets of divalent Cu in our tests, r²SCAN with a U made the strongest coupling 1.3 to 1.9 times the measured one. Its competing phases and elements may have used any of our builds. Put on one zero, their energies agreed within 0.13 meV per atom in nine of ten, but about one magnetic run in fifty ended in another state."}, "notes": ["The moments are spins alone, and a site's is that within a sphere whose radius is about 0.4 of its atom's shortest bond. That holds only a third to three quarters of a 4d or 5d ion's spin.", "A label such as Cu1 counts that element's sites, in the structure's order."], "caution": "Some of these results are doubtful; see the notes after them.", "values": {"magnetic_order": "antiferromagnetic", "kind_of_order_is_decided_in_this_method": false, "net_moment_μB_per_formula_unit": 0.0, "site_moments_μB": {"Cu1": [0.59, -0.59], "Cu3": [0.33, -0.33], "Cu2": [0.58, -0.58], "Mo": [2.1, -2.1], "Cl3": [0.17, -0.17], "Cl1": [0.08, -0.08], "Cl4": [0.05, -0.05], "Cl2": [0.16, -0.16]}, "list_of_orders": [{"order": "the ground state's order (spins opposed in none of the Cu1–Cu2 pairs at 3.38 Å, all of the Cu2–Cu2 pairs at 3.67 Å and all of the Cu2–Mo pairs at 6.03 Å)", "energy_meV_per_magnetic_atom": -7.1}, {"order": "spins opposed in none of the Cu1–Cu2 pairs at 3.38 Å, all of the Cu2–Cu2 pairs at 3.67 Å and half of the Cu2–Mo pairs at 6.03 Å", "energy_meV_per_magnetic_atom": -6.1}, {"order": "spins opposed in none of the Cu1–Cu2 pairs at 3.38 Å, none of the Cu2–Cu2 pairs at 3.67 Å and all of the Cu2–Mo pairs at 6.03 Å", "energy_meV_per_magnetic_atom": -4.3}, {"order": "spins opposed in all of the Cu1–Cu2 pairs at 3.38 Å, all of the Cu2–Cu2 pairs at 3.67 Å and all of the Cu2–Mo pairs at 6.03 Å", "energy_meV_per_magnetic_atom": -3.7}, {"order": "parallel spins on Cu1, Cu2 and Mo with Cu3 opposed", "energy_meV_per_magnetic_atom": 0}]}, "structure": {"cell": {"a": 6.525, "b": 10.152, "c": 11.545, "beta": 94.8}, "sites": [["Cu", "2a", 0, 0, 0], ["Cu", "4g", 0, 0.3331, 0], ["Cu", "4h", 0, 0.171, 0.5], ["Mo", "2d", 0, 0.5, 0.5], ["Cl", "4i", 0.1523, 0, 0.3922], ["Cl", "4i", 0.3963, 0, 0.1174], ["Cl", "8j", 0.1029, 0.1662, 0.8822], ["Cl", "8j", 0.1236, 0.3286, 0.3742]], "relaxed_in": "r²SCAN+U+rVV10 (U = 3 eV on Cu and 2.7 eV on Mo)", "starting_structure": "a calculated one from the Alexandria database"}, "ground_state": {"method": "r²SCAN+U+rVV10", "program": "dft", "energy_above_hull_meV_per_atom": 15}, "notes_on_the_results": {"notes": ["By their coarse meshes of k-points, the list's energies can be several meV off.", "The crystal's relaxation began in space group P-1 with 18 atoms in the primitive cell, and ended within 0.03 Å of the higher symmetry of space group C2/m.", "The magnetic order is undecided, since the lowest states are too close to rank with confidence. One of them has a net moment of 1.0 μB per formula unit, and the values are for another. Spins are parallel out to 3.39 Å, and opposed in all of the Cu2–Cu2 pairs at 3.67 Å and in all of the Cu1–Cu2 pairs at 3.68 Å. That leaves out the Cu atoms with smaller moments. The spins form alternating (1 0 −1) layers, 2.9 Å apart.", "This is the lowest state found from 51 collinear starts. The list's distances and energies, per magnetic atom, are from rougher runs with fewer k-points, on the structure relaxed from parallel spins. With the two compared states relaxed and with the full k-points, this state lies 7.2 meV per magnetic atom below the state whose large Cu and Mo spins are parallel. The list leaves out further states, from −4.2 up. The atoms that count as magnetic here are 3/5 of the Cu and all of the Mo.", "The electrons with a U may settle in several states, and this is the lowest that a search found in this cell.", "The ground state's Fermi level lies about 0.2 eV above a gap of about 0.8 eV, with 2 electrons between them for every 36 atoms.", "The crystal comes out as a metal with its U, which suits insulators: a U favours moments, and an order of charges or orbitals that would open a gap can be missed."]}}